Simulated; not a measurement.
{"formula": "Y4P2Se", "space_group": "R-3m", "property": "altermagnetism and spin splitting", "method": {"name": "r²SCAN+rVV10", "program": "dft", "known_error": "Its classing of a given order agreed with a second analysis for all 137 antiferromagnets in our tests, so it is as sure as the calculated order and structure."}, "notes": ["The remaining notes are on the crystal's structure and ground state.", "r²SCAN+rVV10 can give a metal moments that are too large, or that the real one lacks, and can choose the wrong order."], "structure": {"cell": {"a": 3.962, "c": 38.862}, "sites": [["Y", "6c", 0, 0, 0.1273], ["Y", "6c", 0, 0, 0.2864], ["P", "6c", 0, 0, 0.4199], ["Se", "3a", 0, 0, 0]], "relaxed_in": "r²SCAN+rVV10", "starting_structure": "a calculated one from the Alexandria database"}, "values": {"is_altermagnet": false, "largest_spin_moment_within_a_sphere_μB": 0.1}, "ground_state": {"method": "r²SCAN+rVV10", "program": "dft", "energy_above_hull_meV_per_atom": 41, "magnetic_order": "antiferromagnetic"}, "notes_on_the_results": {"notes": ["In the calculated order, spins are opposed in all of the Y1–Y1 pairs at 3.82 Å and in none at 3.96 Å. An element's sites are numbered as they come in the structure. The real crystal's pattern can be another.", "It isn't an altermagnet, since a translation takes one spin's atoms to the other's, which makes the two spins' bands the same at every k-point. None of the orders that were searched is one."]}}